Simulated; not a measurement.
{"formula": "AsI3", "space_group": "R-3", "property": "an insulator's gap by self-consistent GW, the same whatever the starting functional", "method": {"name": "QSGW, starting from the crystal as relaxed in r²SCAN+rVV10", "program": "VASP 6.6.1; our DFT code", "as_run": ["QSGW, by VASP on top of our DFT code's G₀W₀, on the structure that r²SCAN+rVV10 relaxed in our DFT code, without spin–orbit coupling or phonons. Starting from HSE06, the levels and orbitals are iterated in both G and the screening."], "by_quantity": ["band gap, least direct gap: QSGW"], "in_general": "Quasiparticle self-consistent GW iterates the levels and orbitals until they reproduce themselves, so it doesn't depend on the starting functional. Its screening lacks the attraction between electrons and holes and is too weak, so its gaps were 0.55 eV wider than measured ones on average over 154 crystals (Großmann and colleagues, 2025). Spin–orbit coupling and phonons, which both narrow gaps, are left out. Our DFT code calculates the first step and VASP the further cycles. Our own scripts extrapolate the first step in plane waves and k-points, add the cycles' change, corrected for their coarse mesh, and interpolate onto denser bands."}, "notes": ["QSGW, by VASP on top of our DFT code's G₀W₀, on the structure that r²SCAN+rVV10 relaxed in our DFT code, without spin–orbit coupling or phonons. Starting from HSE06, the levels and orbitals are iterated in both G and the screening.", "Spin–orbit coupling on I can narrow the gap by tenths of an eV or more where its p or d states form a band edge, above all a degenerate one."], "values": {"band_gap_by_QSGW_in_eV": 3.45, "least_direct_gap_by_QSGW_in_eV": 3.53}, "structure": {"cell": {"a": 7.156, "c": 20.419}, "sites": [["As", "6c", 0, 0, 0.1824], ["I", "18f", 0.0055, 0.3251, 0.7495]], "relaxed_in": "r²SCAN+rVV10", "starting_structure": "a measured one from the Crystallography Open Database"}, "notes_on_the_results": {"notes": ["Band gap by QSGW: 3.45 eV, indirect, from a point near k = (0.14, −0.07, 1.03) to a point near k = (0, 0, 0.67). At their nearest, the two edges' k-points lie 0.17 Å⁻¹ apart. The least direct gap is 3.53 eV, at a point near k = (0.03, 0, 0.83). Other k-points, in another valley or along a flat band, lie so near an edge in energy that whether the gap is direct is too close to tell. Here k is in the reciprocal axes of the conventional cell.", "Between the two edge states HSE06 gives a gap of 2.82 eV, one step of GW from it gives 3.25 and QSGW gives 3.45."], "on_the_method": {"caveats": ["The numerical error is about ±0.13 eV, its largest part from interpolating between the mesh's k-points."], "uncertainty_of_the_calculation": {"band gap": "0.13 eV"}}}, "run_times": {"this_calculation": ["Our DFT code, G₀W₀@HSE06 quasiparticle energies with their ground state (8 atoms, 2×2×2 k-mesh, 751 bands, 100 eV screening cutoff): 49 min on 4 vCPUs (AMD EPYC).", "Our DFT code, G₀W₀@HSE06 quasiparticle energies with their ground state (8 atoms, 16 k-points, 751 bands, 100 eV screening cutoff): 6.7 min on 16 vCPUs (AMD EPYC).", "Our DFT code, G₀W₀@r²SCAN quasiparticle energies with their ground state, 2 runs (8 atoms, 4 k-points): 64 s (751 bands, 100 eV screening cutoff) and 76 s (803 bands, 105 eV screening cutoff) on 4 vCPUs (AMD EPYC).", "Our DFT code, G₀W₀@r²SCAN quasiparticle energies with their ground state (8 atoms, 4 k-points, 1,519 bands, 165 eV screening cutoff): 1.8 min on 16 vCPUs (AMD EPYC).", "Our DFT code, G₀W₀@r²SCAN quasiparticle energies with their ground state (8 atoms, 4 k-points, 2,939 bands, 260 eV screening cutoff): 3.8 min on 60 vCPUs (AMD EPYC).", "Our DFT code, r²SCAN+rVV10 single point with band energies (8 atoms, 50 k-points, bands at 2 k-points): 18 s on 4 vCPUs (AMD EPYC)."]}}